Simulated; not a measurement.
{"formula": "NbVMo2", "space_group": "Fm-3m", "property": "plasma frequency and Fermi velocity", "method": {"name": "r²SCAN", "program": "The DFT code and BoltzTraP2 26.3.1", "known_error": "In our tests on 28 metals, its plasma frequencies missed the measured ones by 13% in the median and were mostly too high, most of all in the magnets Fe and FeSn, at 1.7 and 2.6 times the measured."}, "notes": ["BoltzTraP2 interpolated the bands from 286 irreducible k-points. The sums over the Fermi surface are at 300 K, without spin–orbit coupling. The plasma frequency is Drude's, unscreened. All electrons are taken to have one mean free path λ, which isn't calculated. Correlations that make electrons heavier are left out."], "structure": {"cell": {"a": 6.283}, "sites": [["Nb", "4a", 0, 0, 0], ["V", "4b", 0.5, 0.5, 0.5], ["Mo", "8c", 0.25, 0.25, 0.25]], "relaxed_in": "r²SCAN", "starting_structure": "a calculated one from the Alexandria database"}, "values": {"plasma_frequency_eV": 7.8, "rms_fermi_velocity_1e5_m_per_s": 7.79, "resistivity_times_mean_free_path_1e-16_ohm_m2": 6.53}, "ground_state": {"method": "r²SCAN", "program": "dft", "energy_above_hull_meV_per_atom": 36, "magnetic_order": "none"}, "notes_on_the_results": {"notes": ["On their own k-mesh, these sums have 0.60 states per eV and atom at the Fermi level.", "The remaining notes are on the crystal's structure and ground state.", "Another structure of this formula, one from Alexandria in space group Pmma, lies 8 meV per atom below the crystal."]}, "run_times": {"this_property": ["r²SCAN single point with band energies, 5 runs (4 atoms, 9×9×9 k-mesh): from 5 s (bands at 56 k-points) to 13 s (bands at 320 k-points) on 4 vCPUs (Intel Xeon), summing to 48 s.", "BoltzTraP2, band interpolation and Boltzmann transport, 3 runs (4 atoms, 5 bands): from 9 s (56 irreducible k-points) to 14 s (286 irreducible k-points) on 4 vCPUs (AMD EPYC), summing to 33 s.", "Together these used 5.4 vCPU-minutes."]}}